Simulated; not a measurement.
{"formula": "Mg5Ag2", "space_group": "Ibam", "property": "electric field gradients and quadrupole couplings", "method": {"name": "r²SCAN", "program": "dft", "known_error": "In our tests on 74 crystals, 83 quadrupole couplings of various elements lay typically 10% from the measured ones, and within 25% four times in five, though small ones can be far off."}, "notes": ["The gradients are for atoms at rest. Vzz is the tensor's principal value of largest size. A coupling is the size of eQVzz/h, for the isotope's tabulated quadrupole moment Q (Stone, IAEA, INDC(NDS)-0833, 2021). A site's number counts its element's sites in the structure's order."], "caution": "Some of these results are doubtful; see the notes after them.", "values": {"sites": {"Mg1": {"Vzz_1e21_V_per_m2": -0.44, "asymmetry": 0.42, "Vzz_axis": "along a", "isotope": "25Mg", "quadrupole_coupling_size_MHz": 2.11, "highest_NQR_line_MHz": 0.614}, "Mg2": {"Vzz_1e21_V_per_m2": 0.56, "asymmetry": 0.46, "Vzz_axis": "at 69° to its shortest bond (to Ag)", "isotope": "25Mg", "quadrupole_coupling_size_MHz": 2.68, "highest_NQR_line_MHz": 0.774}, "Mg3": {"Vzz_1e21_V_per_m2": -1.1, "asymmetry": 0.48, "Vzz_axis": "at 29° to its shortest bond (to Ag)", "isotope": "25Mg", "quadrupole_coupling_size_MHz": 5.3, "highest_NQR_line_MHz": 1.53}, "Ag": {"Vzz_1e21_V_per_m2": -2.69, "asymmetry": 0.37}}}, "structure": {"cell": {"a": 7.053, "b": 13.397, "c": 5.999}, "sites": [["Mg", "4a", 0, 0, 0.25], ["Mg", "8g", 0, 0.2326, 0.25], ["Mg", "8j", 0.1578, 0.4145, 0], ["Ag", "8j", 0.2327, 0.6233, 0]], "relaxed_in": "r²SCAN", "starting_structure": "a calculated one from the Alexandria database"}, "ground_state": {"method": "r²SCAN", "program": "dft", "energy_above_hull_meV_per_atom": 30, "magnetic_order": "none"}, "notes_on_the_results": {"notes": ["At Ag, a coarser mesh of k-points may change the gradient by up to a quarter, or by 0.04 × 10²¹ V/m² where it is small."]}, "run_times": {"this_property": ["r²SCAN single point with electric field gradients, 2 runs (14 atoms): 11 s (320 k-points) and 22 s (768 k-points) on 16 vCPUs (AMD EPYC)."]}}